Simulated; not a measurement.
{"formula": "Na2AgBi", "space_group": "Cmcm", "property": "electric field gradients and quadrupole couplings", "method": {"name": "r²SCAN+rVV10", "program": "dft", "known_error": "In our tests on 74 crystals, 83 quadrupole couplings of various elements lay typically 10% from the measured ones, and within 25% four times in five, though small ones can be far off."}, "notes": ["The gradients are for atoms at rest. Vzz is the tensor's principal value of largest size. A coupling is the size of eQVzz/h, for the isotope's tabulated quadrupole moment Q (Stone, IAEA, INDC(NDS)-0833, 2021, and for Bi arXiv:2503.19488). The gradients are calculated with harder PAW data than usual, which can change the gradients at elements other than Bi by about a tenth.", "Spin–orbit coupling is left out, which can move the gradients at and beside Bi. In our tests it moved some heavy elements' by next to nothing, and Bi's in Bi₂Se₃ by over half.", "The remaining notes are on the crystal's structure and ground state.", "With spin–orbit coupling a gap in r²SCAN+rVV10 is usually too narrow, so it needn't be nearer the real one than the gap without."], "caution": "Some of these results are doubtful; see the notes after them.", "structure": {"cell": {"a": 9.31, "b": 8, "c": 5.753}, "sites": [["Na", "8g", 0.1799, 0.3461, 0.25], ["Ag", "4a", 0, 0, 0], ["Bi", "4c", 0, 0.701, 0.25]], "relaxed_in": "r²SCAN+rVV10", "starting_structure": "a calculated one, made by putting other elements into a structure from the Materials Project or the Crystallography Open Database and relaxing it with the learned potential PET-OMat"}, "values": {"sites": {"Na": {"Vzz_1e21_V_per_m2": -0.49, "asymmetry": 0.91, "isotope": "23Na", "quadrupole_coupling_size_MHz": 1.24, "highest_NQR_line_MHz": 0.7}, "Ag": {"Vzz_1e21_V_per_m2": -16.3, "asymmetry": 0.43}, "Bi": {"Vzz_1e21_V_per_m2": 23.9, "asymmetry": 0.94, "Vzz_axis": "along b", "isotope": "209Bi", "quadrupole_coupling_size_MHz": 243, "highest_NQR_line_MHz": 37.5}}}, "ground_state": {"method": "r²SCAN+rVV10", "program": "dft", "energy_above_hull_meV_per_atom": 10, "magnetic_order": "none"}, "notes_on_the_results": {"notes": ["By Löwdin's projections, Bi's p orbital along the axis of Vzz holds 1.36 electrons, and the two across it 1.53 each on average. These counts move charge from anions to cations, so they compare only between sites with like neighbours, and to about 0.03 electron. In our tests an imbalance of under 0.2 electron followed the gradient poorly.", "Where the asymmetry is near 1, Vzz's sign and axis say little.", "The remaining notes are on the crystal's structure and ground state.", "Learned potentials relaxed some other structures of this formula and put them higher, and DFT didn't calculate them, so one may still be lower.", "At its size, the gap in r²SCAN+rVV10 is typically 20 to 40% too narrow, by our tests, and can be under half the real one."]}, "run_times": {"this_property": ["r²SCAN+rVV10 single point with electric field gradients (8 atoms, 180 k-points, 800 eV cutoff): 21 s on 4 vCPUs (AMD EPYC).", "r²SCAN+rVV10 single point (8 atoms, 180 k-points): 11 s on 4 vCPUs (AMD EPYC).", "Together these used 2.1 vCPU-minutes."]}}